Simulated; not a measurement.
{"formula": "TiSe", "space_group": "P-6m2", "property": "Bader charges", "method": {"name": "r²SCAN, with Bader's analysis of the density", "program": "our DFT code", "known_error": "In our tests on over 100 crystals, our DFT code's and VASP's mean charges of an element differed by 0.01 e in the median, and by about 0.3 e at most, in perchlorates, where our DFT code's match a calculation with all the electrons."}, "notes": ["A Bader charge is not an oxidation state: in a salt it's usually smaller, and in an alloy it also counts how the atoms share the space.", "Our own script averages the atoms' charges, and gives any maximum of the density on a bond between two like atoms of a non-metal or metalloid to those atoms.", "Electrons between the atoms, as in an electride, count as an atom's unless the density has a maximum there."], "values": {"mean_charges_e": {"Ti": 1.29, "Se": -1.29}, "mean_basin_volumes_Å3": {"Ti": 11.7, "Se": 22.5}}, "structure": {"cell": {"a": 3.418, "c": 3.38}, "sites": [["Ti", "1a", 0, 0, 0], ["Se", "1d", "1/3", "2/3", 0.5]], "relaxed_in": "r²SCAN", "starting_structure": "a calculated one from the Open Quantum Materials Database"}, "ground_state": {"method": "r²SCAN", "program": "our DFT code", "energy_above_hull_meV_per_atom": 0, "magnetic_order": "none"}, "run_times": {"this_property": ["Our DFT code, r²SCAN single point with Bader charges (2 atoms, 7,220 k-points): 12 s on 4 vCPUs (AMD EPYC)."]}}